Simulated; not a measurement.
{"formula": "Sc2PdSn2", "space_group": "C2/m", "property": "band gap", "method": {"name": "HSE06, without phonons or spin–orbit coupling", "program": "dft", "known_error": "In our tests HSE06 closed several narrow gaps, of up to 0.3 eV, and an optical one of 0.75 eV. A zero can also be false where the real crystal has a lower symmetry."}, "caution": "The crystal's structure or ground state is in some doubt; see the notes after the results.", "structure": {"cell": {"a": 10.589, "b": 4.394, "c": 10.305, "beta": 115.29}, "sites": [["Sc", "4i", -0.0125, 0, 0.1659], ["Sc", "4i", 0.1714, 0, 0.6088], ["Pd", "4i", 0.2911, 0, 0.1653], ["Sn", "4i", 0.3515, 0, 0.9273], ["Sn", "4i", 0.4546, 0, 0.6164]], "relaxed_in": "r²SCAN", "starting_structure": "a guess, made by putting other elements into a known structure and scaling its cell"}, "values": {"band_gap_eV": 0.0}, "ground_state": {"method": "r²SCAN", "program": "dft", "energy_above_hull_meV_per_atom": 60, "band_gap_eV": 0.0, "band_gap_with_spin_orbit_eV": 0.0, "magnetic_order": "ferromagnetic", "kind_of_order_is_decided_in_this_method": false}, "notes_on_the_results": {"notes": ["Neither spin has a gap at the Fermi level in HSE06.", "The remaining notes are on the crystal's structure and ground state.", "The magnetic order is undecided, since the lowest states are too close to rank with confidence. DFT often gives a metal weak moments that the real one lacks, so this one's may not be real."]}, "run_times": {"this_property": ["HSE06 single point with band energies (10 atoms, 100 k-points, bands at 8 k-points, spin-polarised): 3.2 min on 16 vCPUs (Intel Xeon)."]}}